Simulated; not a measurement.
{"formula": "Ca2PdAuAs2", "space_group": "P-6m2", "property": "electric field gradients and quadrupole couplings", "method": {"name": "r²SCAN", "program": "dft", "known_error": "These runs use's own PAW data, which differ from the ground state's."}, "notes": ["The gradients are for atoms at rest. Vzz is the tensor's principal value of largest size. A coupling is the size of eQVzz/h, for the isotope's tabulated quadrupole moment Q (Stone, IAEA, INDC(NDS)-0833, 2021). A site's number counts its element's sites in the structure's order.", "Spin–orbit coupling is left out, which can move the gradients at and beside Au. In our tests it moved some heavy elements' by next to nothing, and Bi's in Bi₂Se₃ by over half."], "caution": "Some of these results are doubtful; see the notes after them.", "values": {"sites": {"Ca": {"Vzz_1e21_V_per_m2": -0.08, "asymmetry": 0.0, "isotope": "43Ca", "quadrupole_coupling_size_MHz": 0.083, "highest_NQR_line_MHz": 0.018}, "Pd": {"Vzz_1e21_V_per_m2": null}, "Au": {"Vzz_1e21_V_per_m2": 36.3, "asymmetry": 0.0, "Vzz_axis": "along c", "isotope": "197Au", "quadrupole_coupling_size_MHz": 480, "highest_NQR_line_MHz": 240}, "As1": {"Vzz_1e21_V_per_m2": -16.3, "asymmetry": 0.0, "isotope": "75As", "quadrupole_coupling_size_MHz": 123, "highest_NQR_line_MHz": 61.4}, "As2": {"Vzz_1e21_V_per_m2": -10.4, "asymmetry": 0.0, "isotope": "75As", "quadrupole_coupling_size_MHz": 78.4, "highest_NQR_line_MHz": 39.2}}}, "structure": {"cell": {"a": 4.302, "c": 8.229}, "sites": [["Ca", "2g", 0, 0, 0.2401], ["Pd", "1c", "1/3", "2/3", 0], ["Au", "1f", "2/3", "1/3", 0.5], ["As", "1d", "1/3", "2/3", 0.5], ["As", "1e", "2/3", "1/3", 0]], "relaxed_in": "r²SCAN", "starting_structure": "a calculated one from the Open Quantum Materials Database"}, "ground_state": {"method": "r²SCAN", "program": "dft", "energy_above_hull_meV_per_atom": 0, "magnetic_order": "none"}, "notes_on_the_results": {"notes": ["In 10²¹ V/m², Vzz comes out as +5.52 (asymmetry 0.00) at Pd. That isn't given as a value, since it's what is left of large parts that cancel, on which our codes have disagreed.", "By Löwdin's projections in the DFT code, Au's d orbitals hold 9.63 electrons, and dxy + dx²−y² − (dxz + dyz)/2 − dz² is −0.09, with z along the axis of Vzz. These counts move charge from anions to cations, so they compare only between sites with like neighbours, and to about 0.03 electron. A positive imbalance makes Vzz more positive, but uneven p orbitals, which aren't counted, often outweigh it.", "The gradient at Au is less sure than the known error says. Those of linear gold(I) were 11 to 38% too small, and those of square-planar gold(III) up to 1.9 mm/s off, most of all where the measured one is near zero.", "At Ca, As1 and As2, a coarser mesh of k-points may change the gradient by up to a quarter, or by 0.04 × 10²¹ V/m² where it is small."]}, "run_times": {"this_property": ["r²SCAN single point with electric field gradients (6 atoms, 3,610 k-points): 2.3 min on 4 vCPUs (Intel Xeon).", "r²SCAN single point with electric field gradients on a coarser k-mesh as a check (6 atoms, 1,800 k-points): 23 s on 4 vCPUs (Intel Xeon).", "r²SCAN single point (6 atoms, 864 k-points): 20 s on 4 vCPUs (AMD EPYC).", "Together these used 12 vCPU-minutes."]}}